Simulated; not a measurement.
{"formula": "Ba2CuZn6Ga", "space_group": "R-3m", "property": "relaxed structure and formation energy", "method": {"name": "r²SCAN", "program": "dft", "known_error": "On alloys and other crystals with few anions or none in our tests, it missed measured formation enthalpies by 0.05 eV per atom and volumes by 1.5% on average. Its competing phases and elements may have used any of our builds. Put on one zero, their energies agreed within 0.13 meV per atom in nine of ten, but about one magnetic run in fifty ended in another state."}, "notes": ["A learned potential took the relaxation's first steps, and DFT finished it. No distortion of lower symmetry was looked for, except any that an order of spins or orbitals brings, so the crystal may be unstable against one.", "The hull is built from a list of measured and predicted phases of these elements, in the same method. Most of those were relaxed by a learned potential and then loosely by DFT, which in a few left the potential's cell as it was.", "In our tests the cohesive energies of 22 transition metals missed by 0.4 eV per atom on average, and a compound carries its elements' errors in proportion.", "The states at the Fermi level are averaged over about 0.1 eV.", "The formation energy is relative to bcc Ba, fcc Cu, hcp Zn and α-Ga.", "Our list of phases has no other structure of this formula, so none was compared."], "structure": {"cell": {"a": 6.497, "c": 17.663}, "sites": [["Ba", "6c", 0, 0, 0.204], ["Cu", "3a", 0, 0, 0], ["Zn", "18h", 0.1336, 0.8664, 0.6231], ["Ga", "3b", 0, 0, 0.5]], "relaxed_in": "r²SCAN", "before_relaxation": {"source": "a calculated one from the Alexandria database", "space_group": "R-3m", "cell": {"a": 6.597, "c": 17.929}, "sites": [["Ba", "6c", 0, 0, 0.2069], ["Cu", "3a", 0, 0, 0], ["Zn", "18h", 0.1348, 0.8652, 0.6211], ["Ga", "3b", 0, 0, 0.5]]}}, "values": {"formation_energy_eV_per_atom": -0.238, "energy_above_hull_meV_per_atom": 48, "cohesive_energy_eV_per_atom": 2.2, "band_gap_eV": 0.0, "states_at_fermi_level_per_eV_per_atom": 0.46, "unenhanced_sommerfeld_coefficient_mJ_per_K2_per_mol_of_atoms": 1.08, "density_g_per_cm3": 6.17, "volume_Å3_per_atom": 21.52, "magnetic_order": "none", "dimensions_of_bonding": 3, "is_polar": false, "nearest_neighbours_Å": {"Cu–Zn": 2.38, "Zn–Ga": 2.64, "Ba–Zn": 3.4}, "neighbours": {"Ba": "12 Zn (3 at 3.40, 6 at 3.60 and 3 at 3.62 Å), 1 Cu at 3.60 Å, 3 Ga at 3.81 Å and 3 Ba at 3.98 Å", "Cu": "6 Zn at 2.38 Å and 2 Ba at 3.60 Å", "Zn": "1 Cu at 2.38 Å, 4 Zn (2 at 2.60 and 2 at 2.72 Å), 1 Ga at 2.64 Å and 4 Ba (1 at 3.40, 2 at 3.60 and 1 at 3.62 Å)", "Ga": "6 Zn at 2.64 Å and 6 Ba at 3.81 Å [icosahedron]"}, "lowest_mixture_of_other_formulas": [{"formula": "BaZn5", "space_group": "Cmcm", "share_of_atoms": 0.54, "formation_energy_eV_per_atom": -0.26, "structure_is_from": "the Materials Project"}, {"formula": "BaCu2Zn3", "space_group": "Cmcm", "share_of_atoms": 0.3, "formation_energy_eV_per_atom": -0.19, "structure_is_from": "Alexandria"}, {"formula": "BaGa2", "space_group": "P6/mmm", "share_of_atoms": 0.105, "formation_energy_eV_per_atom": -0.577, "structure_is_from": "the Materials Project"}, {"formula": "Ba5Ga6", "space_group": "P6_3/mcm", "share_of_atoms": 0.055, "formation_energy_eV_per_atom": -0.515, "structure_is_from": "the Materials Project"}], "energy_above_that_mixture_meV_per_atom": 48}, "notes_on_the_results": {"notes": ["No lower state came from starting with parallel spins."]}, "run_times": {"relaxation_and_ground_state": ["The learned potential PET-MAD, first guess at the structure, which DFT may not use (10 atoms): 13 s on 4 vCPUs (AMD EPYC).", "r²SCAN single point, 5 runs (10 atoms): from 9 s (196 k-points, light settings) to 19 s (196 k-points, spin-polarised, light settings) on 4 vCPUs (AMD EPYC), summing to 69 s.", "r²SCAN relaxation (10 atoms, 6×6×6 k-mesh, 7 steps): 12 s on 16 vCPUs (AMD EPYC).", "r²SCAN single point with band energies (10 atoms, 6×6×6 k-mesh, bands at 111 k-points): 15 s on 16 vCPUs (AMD EPYC).", "Together these used 13 vCPU-minutes."]}}